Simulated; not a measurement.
{"material": "amorphous Si₇₁P₁₅Al₁₄ oxide", "nominal_atomic_percent": {"Al": 4.66, "O": 66.72, "P": 4.99, "Si": 23.63}, "how_its_cells_were_made": "The learned potential PET-MAD-S 1.6 cooled 6 melts of about 102 atoms (starting temperature 4300 to 4500 K) at 94 to 99 K/ps, with its pressure corrected to DFT's, to 45% of their starting temperature, and then to 300 K in a few ps. VASP, in r²SCAN+rVV10 without spin, then relaxed each glass's atoms and volume at 0 K. Springs kept the hot anions from pairing. So fast a quench leaves more disorder than a real glass has, and the composition may really crystallise or unmix.", "cell": "Number 2 of 6. One cell's values scatter about the glass's.", "atoms_in_the_cell": {"Al": 5, "O": 68, "P": 5, "Si": 24}, "structure": {"method": "A learned potential's quench, last relaxed in r²SCAN+rVV10 by our DFT code.", "cubic_cell_side_angstrom": 11.225, "positions_angstrom": {"Al": [[0.26, 3.74, 10.17], [10.74, 4.3, 3.72], [2.68, 11.2, 1.56], [7.41, 5.57, 7.22], [5.72, 0.08, 0.02]], "O": [[8.66, 2.14, 10.39], [5.52, 1.79, 3.48], [1.62, 5.42, 6.27], [1.77, 0.95, 0.51], [3.62, 9.75, 7.92], [4.1, 7.21, 9.76], [7.11, 5.96, 3.01], [2.29, 5.1, 1.63], [0.37, 5.72, 3.47], [8.45, 9.35, 6.88], [10.45, 3.58, 0.35], [0.79, 7.66, 5.13], [6.78, 1.48, 5.75], [2.26, 7.41, 2.92], [8.57, 8.46, 10.88], [1.73, 7.33, 0.35], [4.21, 6.87, 1.09], [5.52, 10.67, 4.51], [2.99, 0.63, 3.15], [3.07, 4.8, 4.07], [1.47, 10.12, 6.27], [9.16, 1.57, 1.64], [10.94, 4.56, 8.79], [10.45, 9.96, 4.65], [8.4, 0.01, 8.81], [7.3, 4.15, 6.19], [10.83, 3.37, 5.18], [6.25, 1.11, 9.94], [7.72, 2.35, 8.05], [5.82, 8.07, 4.09], [7.01, 8.24, 8.66], [0.97, 2.27, 9.61], [2.24, 2.94, 5.69], [9.22, 4.47, 3.06], [4.68, 10.08, 10.5], [6.04, 9.18, 6.53], [7.37, 7.12, 6.39], [11.19, 9.02, 11.22], [3.42, 2.7, 10.54], [10.94, 8.22, 2.81], [7.12, 11.12, 1.05], [2.08, 9.59, 1.28], [5.3, 2.92, 7.38], [1.14, 3.15, 3.28], [2.9, 0.45, 9.37], [10.46, 6.91, 9.84], [10.36, 11.12, 6.97], [0.61, 0.92, 4.96], [9.37, 10.22, 2.21], [3.57, 4.26, 8.59], [4.15, 4.83, 6.32], [6.94, 8.21, 1.7], [7.82, 3.82, 1.09], [6.32, 6.65, 10.98], [3.7, 8.95, 5.43], [8.62, 5.68, 8.39], [4.45, 0.65, 1.21], [3.63, 3.01, 2.22], [2.14, 9.27, 10.02], [2.09, 7.78, 7.29], [10.81, 6.72, 7.27], [8.61, 6.27, 1.0], [4.47, 4.92, 10.82], [7.79, 0.45, 3.58], [5.83, 5.31, 8.12], [8.49, 8.26, 3.81], [10.16, 9.35, 8.9], [1.9, 4.69, 10.37]], "P": [[4.79, 6.56, 10.87], [7.22, 8.42, 7.22], [1.49, 8.84, 0.1], [3.28, 4.16, 10.15], [4.8, 4.34, 7.62]], "Si": [[0.76, 7.25, 3.58], [9.32, 10.31, 7.9], [2.71, 9.17, 6.71], [10.18, 5.92, 8.56], [8.17, 5.09, 2.06], [8.32, 0.23, 2.04], [0.99, 6.88, 6.53], [6.88, 2.72, 6.75], [2.51, 3.99, 2.78], [0.89, 2.48, 4.89], [0.11, 10.79, 5.71], [7.71, 1.38, 9.34], [7.63, 7.43, 0.46], [9.77, 9.19, 3.39], [7.1, 7.6, 3.22], [2.72, 4.5, 5.61], [5.26, 9.19, 5.11], [6.43, 0.77, 4.35], [9.04, 2.81, 0.58], [4.21, 1.54, 2.6], [3.47, 10.16, 9.46], [2.17, 1.53, 10.3], [2.64, 6.67, 1.56], [10.02, 8.41, 10.18]]}}, "density": {"method": "The volume that VASP's r²SCAN+rVV10 gave after the learned potential's quench.", "known_error": "It was 4% from the measured density (root mean square) in 45 oxide glasses and dense films.", "g_per_cm3": 2.41}, "thermal_conductivity": {"method": "Calculated by the harmonic theory of Allen and Feldman, in r²SCAN+rVV10 without spin, by our plane-wave PAW DFT code. That relaxed the cell's atoms again at its volume, to 0.003 eV/Å, and found its force constants by perturbation theory, at 500 eV and Γ. They were interpolated to 4×4×4 wavevectors, with the long-ranged forces of the Born charges. A mode's diffusivity sums its couplings to the others by the heat flux, and we gave that sum's delta function a Gaussian's standard deviation of 1.5 meV, which is four spacings of the lower half of the modes. The modes have Bose–Einstein statistics, and the structure is frozen at every temperature. Anharmonicity, the long free paths of sound waves, any electrons' heat and a film's interfaces are left out.", "known_error": "It usually reads low, and it failed its check on films. For about 55 bulk oxide glasses at room temperature, it gave a median 0.8 of the measured value, and 0.65 to 1.1 for eight in ten. About a quarter of those were measured as diffusivities, which we multiplied by our own heat capacities. For 19 oxide and nitride films the median was 0.8 too, but that range was 0.5 to 1.6, and it predicted the changes between one laboratory's films no better than assuming none. In–Zn and In–Ga–Zn oxides read 0.45 to 0.75, and no oxide of Hf or Zr could be checked. Other temperatures are nearly unchecked, and the cold values can be much lower still, as Si₃N₄'s was at 100 K.", "at_300_k_w_per_m_k": 0.99, "along_x_y_and_z_at_300_k_w_per_m_k": [0.942, 1.07, 0.954], "by_temperature_w_per_m_k": {"100 K": 0.499, "150 K": 0.689, "200 K": 0.821, "250 K": 0.917, "300 K": 0.99, "400 K": 1.09, "500 K": 1.15, "600 K": 1.19}}, "dielectric_response": {"method": "Perturbation theory in r²SCAN+rVV10 by our DFT code, on a shifted 2×2×2 mesh, with the ions' part from the harmonic modes at Γ. One soft mode can dominate that part in a cell.", "known_error": "These weren't themselves checked against measurements. In 356 oxide cells both constants were a median 2% above those of a method in VASP, whose static constant erred by about 25% against measured oxides. That one was 1.6 to 1.8 times too high for five of nine films with much La or Zr, and only 0.4 to 0.6 of the four highest measured constants, those of Nb₂O₅, SrTa₂O₆, LaLuO₃ and a bismuth borate.", "electronic_dielectric_constant": 2.27, "static_dielectric_constant": 4.32, "mean_born_charges_e": {"Al": 2.63, "O": -1.59, "P": 3.49, "Si": 3.23}}, "run_times": ["r²SCAN+rVV10 relaxation, perturbation theory with a field and Allen–Feldman sums in our DFT code (102 atoms): 469 s on 16 vCPUs (AMD EPYC)."]}